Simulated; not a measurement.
{"formula": "Sr2Pd4CuAs3", "space_group": "P-4m2", "property": "plasma frequency and Fermi velocity", "method": {"name": "r²SCAN", "program": "The DFT code and BoltzTraP2 26.3.1", "known_error": "In our tests on 28 metals, its plasma frequencies missed the measured ones by 13% in the median and were mostly too high, most of all in the magnets Fe and FeSn, at 1.7 and 2.6 times the measured."}, "notes": ["BoltzTraP2 interpolated the bands from 660 irreducible k-points. The sums over the Fermi surface are at 300 K, without spin–orbit coupling. The plasma frequency is Drude's, unscreened. All electrons are taken to have one mean free path λ, which isn't calculated. Correlations that make electrons heavier are left out."], "values": {"plasma_frequency_eV": 4.0, "rms_fermi_velocity_1e5_m_per_s": 4.89, "resistivity_times_mean_free_path_1e-16_ohm_m2": 15.9, "lowest_plasma_frequency_eV": 3.08, "highest_plasma_frequency_eV": 4.39, "resistivity_times_mean_free_path_along_best_axis_1e-16_ohm_m2": 13.3, "resistivity_times_mean_free_path_along_worst_axis_1e-16_ohm_m2": 26.3}, "structure": {"cell": {"a": 4.4, "c": 10.024}, "sites": [["Sr", "2g", 0, 0.5, 0.2532], ["Pd", "1a", 0, 0, 0], ["Pd", "1b", 0.5, 0.5, 0], ["Pd", "2g", 0, 0.5, 0.6191], ["Cu", "1c", 0.5, 0.5, 0.5], ["As", "1d", 0, 0, 0.5], ["As", "2g", 0, 0.5, 0.8677]], "relaxed_in": "r²SCAN", "starting_structure": "a calculated one from the Alexandria database"}, "ground_state": {"method": "r²SCAN", "program": "dft", "energy_above_hull_meV_per_atom": 46, "magnetic_order": "none"}, "notes_on_the_results": {"notes": ["The plasma frequency is 4.39 eV in the ab plane and 3.08 along c, with a root mean square of 4.00. On their own k-mesh, these sums have 0.50 states per eV and atom at the Fermi level.", "The resistivity times λ is 13.3 × 10⁻¹⁶ Ω m² in the ab plane and 26.3 along c, with a harmonic mean of 15.9."]}, "run_times": {"this_property": ["r²SCAN single point with band energies (10 atoms, 256 k-points, bands at 50 k-points): 32 s on 4 vCPUs (AMD EPYC).", "r²SCAN single point with band energies, 6 runs (10 atoms, 256 k-points): from 17 s (bands at 126 k-points) to 42 s (bands at 320 k-points) on 16 vCPUs (AMD EPYC), summing to 3.2 min.", "BoltzTraP2, band interpolation and Boltzmann transport, 4 runs (10 atoms, 6 bands): from 4 s (126 irreducible k-points) to 8 s (660 irreducible k-points) on 4 vCPUs (AMD EPYC), summing to 22 s.", "Together these used 55 vCPU-minutes."]}}